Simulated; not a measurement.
{"formula": "Sc5MgZr2", "space_group": "P-1", "property": "altermagnetism and spin splitting", "method": {"name": "r²SCAN", "program": "dft", "known_error": "Its classing of a given order agreed with a second analysis for all 137 antiferromagnets in our tests, so it is as sure as the calculated order and structure."}, "caution": "The crystal's structure or ground state is in some doubt; see the notes after the results.", "structure": {"cell": {"a": 3.198, "b": 10.063, "c": 12.036, "alpha": 88.01, "beta": 87.7, "gamma": 84.91}, "sites": [["Sc", "2i", -0.0037, 0.0191, 0.3738], ["Sc", "2i", 0.2072, 0.7369, 0.2418], ["Sc", "2i", 0.2172, 0.5174, 0.6124], ["Sc", "2i", 0.2606, 0.5146, 0.8857], ["Sc", "2i", 0.2619, 0.9938, 0.8843], ["Mg", "2i", 0.3482, 0.2589, 0.2537], ["Zr", "2i", 0.2516, 0.2486, 0.9969], ["Zr", "2i", 0.394, 0.2299, 0.5211]], "relaxed_in": "r²SCAN", "starting_structure": "a calculated one from the Alexandria database"}, "values": {"is_altermagnet": false, "largest_spin_moment_within_a_sphere_μB": 0.34}, "ground_state": {"method": "r²SCAN", "program": "dft", "energy_above_hull_meV_per_atom": 93, "magnetic_order": "antiferromagnetic"}, "notes_on_the_results": {"notes": ["In the calculated order, spins are parallel out to 3.20 Å, and opposed in all of the Zr1–Zr1 pairs at 5.11 Å and in all at 5.17 Å. An element's sites are numbered as they come in the structure. The real crystal's pattern can be another.", "It isn't an altermagnet, since an inversion takes one spin's atoms to the other's, which makes the two spins' bands the same at every k-point. None of the orders that were searched is one.", "The remaining notes are on the crystal's structure and ground state.", "DFT often gives a metal weak moments that the real one lacks, so this one's may not be real."]}}